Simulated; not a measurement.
{"formula": "BaYPd2In4", "space_group": "Amm2", "property": "Bader charges", "method": {"name": "r²SCAN, with Bader's analysis of the density", "program": "our DFT code", "known_error": "In our tests on over 100 crystals, our DFT code's and VASP's mean charges of an element differed by 0.01 e in the median, and by about 0.3 e at most, in perchlorates, where our DFT code's match a calculation with all the electrons."}, "notes": ["Sites are numbered by element in the order of the structure's list, and are given only where an element's atoms differ by 0.05 e or more.", "A Bader charge is not an oxidation state: in a salt it's usually smaller, and in an alloy it also counts how the atoms share the space.", "Our own script averages the atoms' charges, and gives any maximum of the density on a bond between two like atoms of a non-metal or metalloid to those atoms.", "Electrons between the atoms, as in an electride, count as an atom's unless the density has a maximum there."], "values": {"mean_charges_e": {"Ba": 1.14, "Y": 1.65, "Pd": -1.11, "In": -0.14}, "charges_of_unlike_sites_e": {"Pd1": -0.93, "Pd2": -1.3, "In1": -0.17, "In2": -0.12}, "mean_basin_volumes_Å3": {"Ba": 25.2, "Y": 18.3, "Pd": 24.0, "In": 25.4}}, "structure": {"cell": {"a": 7.912, "b": 4.568, "c": 10.688}, "sites": [["Ba", "2a", 0, 0, 0], ["Y", "2b", 0.5, 0, 0.1351], ["Pd", "2a", 0, 0, 0.2797], ["Pd", "2b", 0.5, 0, 0.8534], ["In", "4c", 0.2094, 0, 0.7119], ["In", "4c", 0.3122, 0, 0.4193]], "relaxed_in": "r²SCAN", "starting_structure": "a calculated one from the Open Quantum Materials Database"}, "ground_state": {"method": "r²SCAN", "program": "our DFT code", "energy_above_hull_meV_per_atom": 76, "magnetic_order": "none"}, "run_times": {"this_property": ["Our DFT code, r²SCAN single point with Bader charges (8 atoms, 480 k-points): 1.7 min on 4 vCPUs (Intel Xeon)."]}}